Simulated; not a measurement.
{"formula": "Sr2NiRh3Sb4", "space_group": "P-4m2", "property": "Mössbauer parameters", "of": {"nucleus": "121Sb"}, "method": {"name": "r²SCAN", "program": "dft", "known_error": "In our tests its isomer shifts missed 16 measured ones by 0.5 mm/s on average, and its quadrupole couplings missed 83 measured ones of various elements, three of them Sb's, by 10% in the median."}, "notes": ["The parameters are for atoms at rest. Velocities are for the γ ray of 37.13 keV. The coupling is eQVzz, for the ground level's tabulated quadrupole moment Q of −543 mb (Stone, IAEA, INDC(NDS)-0833, 2021). A site's number counts its element's sites in the structure's order.", "The isomer shift is against InSb, from the density at the nucleus by a straight line that is fitted to the measured shifts of 16 sites. In our tests that line put InSb itself at +0.47 mm/s, and not at zero. How well it ranks similar crystals hasn't been tested.", "Spin–orbit coupling is left out, which can move the gradients at and beside Sb. In our tests it moved some heavy elements' by next to nothing, and Bi's in Bi₂Se₃ by over half."], "structure": {"cell": {"a": 4.599, "c": 10.366}, "sites": [["Sr", "2g", 0, 0.5, 0.2452], ["Ni", "1a", 0, 0, 0], ["Rh", "1b", 0.5, 0.5, 0], ["Rh", "2g", 0, 0.5, 0.6231], ["Sb", "1c", 0.5, 0.5, 0.5], ["Sb", "1d", 0, 0, 0.5], ["Sb", "2g", 0, 0.5, 0.8789]], "relaxed_in": "r²SCAN", "starting_structure": "a calculated one from the Alexandria database"}, "values": {"sites": {"Sb1": {"isomer_shift_mm_per_s": 1.27, "quadrupole_coupling_mm_per_s": 8.16, "Vzz_1e21_V_per_m2": -18.6, "asymmetry": 0, "Vzz_axis": "along c"}, "Sb2": {"isomer_shift_mm_per_s": 1.3, "quadrupole_coupling_mm_per_s": 8.1, "Vzz_1e21_V_per_m2": -18.5, "asymmetry": 0, "Vzz_axis": "along c"}, "Sb3": {"isomer_shift_mm_per_s": 1.73, "quadrupole_coupling_mm_per_s": 0.62, "Vzz_1e21_V_per_m2": -1.41, "asymmetry": 0.05, "Vzz_axis": "at right angles to c"}}, "mean_isomer_shift_mm_per_s": 1.51}, "ground_state": {"method": "r²SCAN", "program": "dft", "energy_above_hull_meV_per_atom": 23, "magnetic_order": "none"}, "notes_on_the_results": {"notes": ["By Löwdin's projections, Sb1's valence shell holds 1.50 s and 3.32 p electrons, of which the p orbital along the axis of Vzz holds 1.26 electrons, and the two across it 1.03 each on average; Sb2's valence shell holds 1.50 s and 3.31 p electrons, of which the p orbital along the axis of Vzz holds 1.26 electrons, and the two across it 1.03 each on average; Sb3's valence shell holds 1.50 s and 3.53 p electrons, of which the p orbital along the axis of Vzz holds 1.16 electrons, and the two across it 1.19 each on average. These counts move charge from anions to cations, so they compare only between sites with like neighbours, and to about 0.03 electron. In our tests such counts followed large changes of a gradient, but not always those of about 10%. In a few test crystals an s electron was worth about −19 mm/s of shift, and a p electron +1."]}, "run_times": {"this_property": ["r²SCAN single point with electric field gradients, 2 runs (10 atoms): 21 s (864 k-points) and 36 s (1,800 k-points) on 16 vCPUs (AMD EPYC).", "r²SCAN single point (10 atoms, 384 k-points): 44 s on 4 vCPUs (AMD EPYC).", "Together these used 18 vCPU-minutes."]}}